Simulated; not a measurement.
{"formula": "Rb2Tl2HgBr6", "space_group": "C2/m", "property": "orbital make-up of the electronic states", "method": {"name": "r²SCAN+rVV10, with Löwdin's projections of the states", "program": "our DFT code", "known_error": "In our tests on 61 crystals, our DFT code and VASP agreed within 0.05 eV on a centre and 1 point on a share nine times in ten, but another choice of orbitals often changes a share by 10 to 60% of itself, and typically moves a centre by 0.1 eV, or by 0.3 for an early metal's d and 0.7 for a metal's p."}, "notes": ["Our DFT code projects the states on free atoms' orbitals, made orthogonal by Löwdin's method, and our own script averages over energy, so counts and shares are approximate.", "A shell's centre is the mean energy of the middle 80% of its filled states, over all its element's atoms, and its marks are the means around their 10% and 90% points. Its count includes its share of the bonds, so a formally empty shell has one too.", "Energies are from the valence-band top, and states are counted down to −17 eV. A shell may have gaps between its marks, so its centre is a mean and needn't be a level. Weight in a distant band can pull a mark far out, and the centre too.", "The shares of the highest filled and the lowest empty state are means over any states that are degenerate with them. Those within 0.3 eV can differ, since a flatter band nearby can outweigh that state.", "These states are calculated without spin–orbit coupling, which would split Br 4p, Hg 5d, Rb 4p and Tl 6p.", "The remaining notes are on the crystal's structure and ground state.", "Without spin–orbit coupling, the gap in r²SCAN+rVV10 of a halide of Tl or Pb is typically about 10% too narrow."], "caution": "Some of these results are doubtful; see the notes after them.", "values": {"filled_shells": {"Rb 4p": {"electrons_per_atom": 6.0, "centre_eV": -9.79, "lower_mark_eV": -9.9, "upper_mark_eV": -9.7}, "Tl 6s": {"electrons_per_atom": 1.9, "centre_eV": -3.64, "lower_mark_eV": -4.8, "upper_mark_eV": -0.4}, "Tl 6p": {"electrons_per_atom": 0.8, "centre_eV": null, "lower_mark_eV": null, "upper_mark_eV": -1.3}, "Hg 5d": {"electrons_per_atom": 10.0, "centre_eV": -5.75, "lower_mark_eV": -5.9, "upper_mark_eV": -4.8}, "Br 4p": {"electrons_per_atom": 5.6, "centre_eV": -1.6, "lower_mark_eV": -3.3, "upper_mark_eV": -0.7}}, "shares_within_0.3_eV_of_the_valence_band_top_percent": {"Br 4p": 73, "Tl 6s": 21, "Hg 5d": 3, "the rest": 1}, "shares_within_0.3_eV_of_the_conduction_band_bottom_percent": {"Br 4p": 33, "Tl 6p": 11, "Tl 6s": 1, "the rest": 54}, "shares_of_the_highest_filled_state_percent": {"Br 4p": 73, "Tl 6s": 22, "Hg 5d": 3, "the rest": 1}, "shares_of_the_lowest_empty_state_percent": {"Br 4p": 29, "Tl 6p": 17, "the rest": 54}}, "structure": {"cell": {"a": 8.446, "b": 13.431, "c": 7.627, "beta": 110.3}, "sites": [["Rb", "4g", 0, 0.3426, 0], ["Tl", "4h", 0, 0.1853, 0.5], ["Hg", "2a", 0, 0, 0], ["Br", "4i", 0.1894, 0, 0.7551], ["Br", "8j", 0.221, 0.1458, 0.2308]], "relaxed_in": "r²SCAN+rVV10", "starting_structure": "a calculated one from the Alexandria database"}, "ground_state": {"method": "r²SCAN+rVV10", "program": "our DFT code", "energy_above_hull_meV_per_atom": 69, "magnetic_order": "none"}, "notes_on_the_results": {"notes": ["Part of Tl 6p lies far down, among the s bands, which pull its lower mark down to −14.0 eV, and can pull its centre too, which comes out at −4.07 eV, so neither is given as a value.", "The highest energy at which Rb 4p holds most of the states is −9.73 eV, and the next band begins 3.75 eV above that.", "The rest of the states lies in shells that aren't named, such as most elements' outer s, or in no orbital, as between the atoms. At the conduction-band bottom it is so large that the named shells are a poor description. Most metals' empty p shells aren't projected on, so their neighbours' counts and shares take in part of that weight."]}, "run_times": {"this_property": ["Our DFT code, r²SCAN+rVV10 single point with density of states (11 atoms, 4×4×4 k-mesh, 8×8×8 k-mesh for the density of states): 36 s on 16 vCPUs (Intel Xeon)."]}}